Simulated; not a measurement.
{"formula": "Na3CePa2Se6", "space_group": "C2/m", "property": "relaxed structure and formation energy", "method": {"name": "r²SCAN+rVV10", "program": "dft", "known_error": "On compounds of Pa to Cm in our tests, with or without rVV10, it missed over 50 measured formation enthalpies by 0.07 to 0.08 eV per atom and 147 volumes by 2.2% on average. Its competing phases and elements may have used any of our builds. Put on one zero, their energies agreed within 0.13 meV per atom in nine of ten, but about one magnetic run in fifty ended in another state."}, "notes": ["A learned potential took the relaxation's first steps, and DFT finished it. No distortion of lower symmetry was looked for, except any that an order of spins or orbitals brings, so the crystal may be unstable against one.", "The values with spin–orbit coupling rest on a further run, with no atom moved and the spins started along c. All the others leave it out. With Pa to Cm we haven't tested the coupling's effect on the formation energy against measurement, and it can differ much between functionals and between programs.", "The hull is built from a list of measured and predicted phases of these elements, in the same method. Most of those were relaxed by a learned potential and then loosely by DFT, which in a few left the potential's cell as it was.", "In our tests the cohesive energies of Th to Cm missed by up to 1 eV per atom.", "A label such as Na1 counts that element's sites, in the structure's order.", "The formation energy is relative to bcc Na, fcc Ce, tetragonal Pa and trigonal Se.", "Our list of phases has no other structure of this formula, so none was compared.", "Few compounds of Pa have been made, so a missing competing phase is likelier than usual.", "r²SCAN leaves the 4f electron of trivalent Ce at the Fermi level, which can make an insulator a metal. A partly filled 4f shell has several states in r²SCAN, and a calculation can end in one that is up to 0.1 eV per atom above the lowest.", "A partly filled 5f shell has several states in r²SCAN, and a calculation can end in one that is up to 0.1 eV per atom above the lowest, with another gap and another ranking of the magnetic orders.", "The moments on protactinium are the spins alone, without the orbital moment, which opposes the spin and is usually as large or larger. The real moments on protactinium, and their order, may be quite different, or they may vanish.", "Protactinium has no stable isotope, so this crystal is radioactive.", "r²SCAN+rVV10 can give a metal moments that are too large, or that the real one lacks, and can choose the wrong order.", "The moment on Ce is the spin alone, without the orbital moment, which opposes the spin and is usually larger."], "caution": "Some of these results are doubtful; see the notes after them.", "values": {"formation_energy_eV_per_atom": -1.627, "energy_above_hull_meV_per_atom": 39, "cohesive_energy_eV_per_atom": 4.77, "band_gap_eV": 0.0, "states_at_fermi_level_per_eV_per_atom": 0.31, "unenhanced_sommerfeld_coefficient_mJ_per_K2_per_mol_of_atoms": 0.73, "density_g_per_cm3": 6.03, "volume_Å3_per_atom": 26.27, "magnetic_order": "antiferromagnetic", "kind_of_order_is_decided_in_this_method": true, "net_moment_μB_per_formula_unit": 0.0, "formation_energy_with_spin_orbit_eV_per_atom": -1.622, "band_gap_with_spin_orbit_eV": 0.0, "states_at_fermi_level_with_spin_orbit_per_eV_per_atom": 0.38, "dimensions_of_bonding": 3, "is_polar": false, "nearest_neighbours_Å": {"Pa–Se": 2.92, "Na–Se": 2.95, "Ce–Se": 2.99}, "neighbours": {"Na1": "6 Se (2 at 2.95 and 4 at 3.04 Å) [NaSe₆ octahedron]", "Na2": "6 Se (2 at 2.97, 2 at 3.00 and 2 at 3.03 Å) [NaSe₆ octahedron, angles 87 to 93°]", "Ce": "6 Se at 2.99 Å [CeSe₆ octahedron]", "Pa": "6 Se (4 at 2.92 and 2 at 2.93 Å) [PaSe₆ octahedron]", "Se1": "2 Pa at 2.92 Å, 3 Na (1 at 2.95 and 2 at 3.00 Å) and 1 Ce at 2.99 Å", "Se2": "2 Pa at 2.92 and 2.93 Å, 3 Na (1 at 2.97, 1 at 3.03 and 1 at 3.04 Å) and 1 Ce at 2.99 Å"}, "lowest_mixture_of_other_formulas": [{"formula": "Na2PaSe3", "space_group": "C2/m", "share_of_atoms": 0.5, "formation_energy_eV_per_atom": -1.581, "structure_is_from": "OQMD"}, {"formula": "NaCeSe2", "space_group": "R-3m", "share_of_atoms": 0.333, "formation_energy_eV_per_atom": -1.948, "structure_is_from": "the Materials Project"}, {"formula": "PaSe", "space_group": "C2/m", "share_of_atoms": 0.167, "formation_energy_eV_per_atom": -1.358, "structure_is_by_analogy": true}], "energy_above_that_mixture_meV_per_atom": 39}, "structure": {"cell": {"a": 7.216, "b": 12.514, "c": 7.387, "beta": 109.03}, "sites": [["Na", "2a", 0, 0, 0], ["Na", "4g", 0, 0.3349, 0], ["Ce", "2d", 0, 0.5, 0.5], ["Pa", "4h", 0, 0.1648, 0.5], ["Se", "4i", 0.2423, 0, 0.7457], ["Se", "8j", 0.2496, 0.1711, 0.2583]], "relaxed_in": "r²SCAN+rVV10", "before_relaxation": {"source": "a calculated one from the Alexandria database", "space_group": "C2/m", "cell": {"a": 7.181, "b": 12.435, "c": 7.545, "beta": 108.51}, "sites": [["Na", "2a", 0, 0, 0], ["Na", "4g", 0, 0.3355, 0], ["Ce", "2d", 0, 0.5, 0.5], ["Pa", "4h", 0, 0.1665, 0.5], ["Se", "4i", 0.2385, 0, 0.7389], ["Se", "8j", 0.25, 0.1708, 0.2621]]}}, "notes_on_the_results": {"notes": ["The states at the Fermi level are averaged over about 0.1 eV. Its bands overlap so little that this average may be what gives it most of them, so they and the Sommerfeld coefficient are only rough.", "Through its 6 Se, each Na shares edges with 6 Na, 2 Ce and 4 Pa, and corners with 2 Ce and 4 Pa. Through its 6 Se, Ce shares edges with 6 Na and 6 Pa, and corners with 6 Na. Through its 6 Se, Pa shares edges with 6 Na, 3 Ce and 3 Pa, and corners with 6 Na.", "Any gap is under 0.05 eV, as the valence and conduction bands touch or nearly do. r²SCAN puts the filled 5f levels of protactinium too high and the empty ones too low, which can close a gap."]}, "run_times": {"relaxation_and_ground_state": ["The learned potential PET-MAD, first guess at the structure, which DFT may not use (12 atoms): 15 s on 4 vCPUs (AMD EPYC).", "r²SCAN+rVV10 single point (12 atoms, 32 k-points, spin-polarised): 9.3 min on 4 vCPUs (Intel Xeon).", "r²SCAN+rVV10 single point, 20 runs (spin-polarised): from 43 s (12 atoms, 108 k-points, light settings) to 26 min (48 atoms, 30 k-points, light settings) on 16 vCPUs, summing to 2.2 h.", "r²SCAN+rVV10 single point, 2 runs (spin-polarised): 9.2 min (24 atoms, 144 k-points) and 54 min (48 atoms, 80 k-points) on 32 vCPUs (Intel Xeon).", "r²SCAN+rVV10 relaxation, 2 runs (spin-polarised): 5.5 min (12 atoms, 135 k-points, 6 steps) and 9.2 min (24 atoms, 60 k-points, 4 steps) on 16 vCPUs (Intel Xeon).", "r²SCAN+rVV10 single point, 5 runs (light settings): from 9 s (12 atoms, 108 k-points) to 1.8 min (24 atoms, 72 k-points, spin-polarised) on 16 vCPUs (Intel Xeon), summing to 6.2 min.", "r²SCAN+rVV10 single point with band energies (24 atoms, 144 k-points, bands at 151 k-points, spin-polarised): 9.7 min on 16 vCPUs (Intel Xeon).", "r²SCAN+rVV10 single point with density of states (24 atoms, 30 k-points, 240-point k-mesh for the density of states, spin-polarised): 8.5 min on 16 vCPUs (Intel Xeon).", "r²SCAN+rVV10+SOC single point with density of states, with its SCF unconverged (24 atoms, 30 k-points, 240-point k-mesh for the density of states): 42 min on 16 vCPUs (Intel Xeon).", "r²SCAN+rVV10+SOC single point with density of states (24 atoms, 30 k-points, 240-point k-mesh for the density of states): 55 min on 32 vCPUs (Intel Xeon).", "Together these used 121 vCPU-hours."]}}